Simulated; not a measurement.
{"formula": "ZnO", "space_group": "P6_3mc", "property": "point defect", "of": {"defect": "interstitial Zn"}, "method": {"name": "r²SCAN supercell at one k-point, searched from several starting structures in PBEsol, relaxed in VASP, given its energies by single points in our DFT code, corrected for its size, and set against HSE06's band edges", "program": "VASP 6.6.1 for the supercells' structures, with our DFT code for their energies, our DFT code for the band edges and the permittivity, and pydefect 0.10.1 for the correction", "known_error": "This sort of defect wasn't checked systematically, but donors' levels deeper than 0.1 eV were 0.4 eV from measured ones on average, and anion vacancies' 0.6 eV; formation energies were 0.5 eV off for Schottky and Frenkel pairs, nearly all in halides, and a like calculation of neutral oxygen vacancies was 0.8 eV off. All those tests but the oxygen vacancies' had VASP's energies for the supercells, and not our DFT code's. The cells weren't relaxed again in our DFT code, which would usually change the energies only slightly."}, "notes": ["Charges from +2 to 0 were calculated, in a supercell of 108 atoms whose images lie 9.7 Å apart. There, at one mean-value k-point, away from Γ, VASP relaxed eight defect structures with PBEsol, and then, with r²SCAN, the best at each charge that the defect held. A relaxation stops, often at its first step in the second functional, once it is predicted to gain under 4 meV more in the first or 8 meV in the second, and that gain is counted. One that runs out of steps may have up to 50 meV left. The size correction (after Kumagai and Oba) uses a static permittivity of 9.1 to 9.4 by axis.", "Only its likeliest places were calculated, so a lower one may have been missed. Only the nearest neighbours are listed, so longer bonds may be left out. HSE06 often makes so wide a gap too narrow, by a few tenths of an eV or, in the widest, by over 2 eV, so levels may lie further from one edge or both than is given, and one just inside the true gap may be missed. The edges' error also passes into the formation energies of charged states, and of those with a shallow or localised carrier.", "The remaining notes are on the crystal's structure and ground state.", "A crystal with this formula and space group has been made, but this one began from another, predicted structure, and needn't have the same arrangement of atoms.", "The gap of an oxide of Zn, Cd, In or tetravalent Sn in r²SCAN is often half the real one."], "caution": "Some of these results are doubtful; see the notes after them.", "values": {"host_band_gap_eV": 2.44, "stable_charges": [2, 1, 0], "further_charges_may_be_stable": true, "transition_levels": [{"charges": "+2/+1", "above_valence_band_eV": 2.31, "below_conduction_band_eV": 0.13, "kind": "shallow donor"}, {"charges": "+1/0", "above_valence_band_eV": 2.41, "below_conduction_band_eV": 0.03, "kind": "shallow donor"}], "formation_energy_with_fermi_level_at_valence_band_top_eV": {"+2": -1.86, "+1": 0.45, "0": 2.86}, "formation_energy_with_fermi_level_in_mid_gap_eV": 0.58, "growth_for_these_energies": {"favours_the_defect": "most", "chemical_potentials_from_elements_at_0_K_eV": {"Zn": 0.0}, "in_equilibrium_with": ["elemental Zn"]}, "opposite_growth": {"chemical_potentials_from_elements_at_0_K_eV": {"Zn": -2.16}, "in_equilibrium_with": ["O₂ gas at 1000 K and 1 bar"], "adds_to_formation_energy_eV": 2.16}}, "structure": {"cell": {"a": 3.224, "c": 15.732}, "sites": [["Zn", "2a", 0, 0, 0], ["Zn", "2b", "1/3", "2/3", 0.1665], ["Zn", "2b", "1/3", "2/3", 0.8333], ["O", "2a", 0, 0, 0.1252], ["O", "2b", "1/3", "2/3", 0.292], ["O", "2b", "1/3", "2/3", 0.9588]], "relaxed_in": "r²SCAN", "starting_structure": "a calculated one from the Open Quantum Materials Database"}, "ground_state": {"method": "r²SCAN", "program": "our DFT code", "energy_above_hull_meV_per_atom": 6, "magnetic_order": "none"}, "notes_on_the_results": {"notes": ["Aligned by the mean electrostatic potential, HSE06's valence-band top lies 0.91 eV below r²SCAN's, and its conduction-band bottom 0.37 eV above r²SCAN's, whose gap is 1.16 eV with the supercell's settings. Unless it is said below, a deep level stays put while those edges move, so its depth changes by that edge's shift.", "The formation energies and levels are from single points in our DFT code with r²SCAN, at the same k-point, on the structures that VASP relaxed: the perfect cell's and the defect's at charges of +2, +1 and 0. The elements' energies are our DFT code's too, as the chemical potentials are. The structures, the spins, the orbitals that decide which states count and the band masses are VASP's. So are r²SCAN's own gap and band edges above.", "The level (+2/+1) is shallow: no deeper state of its electron was found by a search that began in PBEsol, and a hydrogen-like model with a calculated band mass of 0.2 free-electron masses binds it by roughly 0.13 eV. The level (+1/0) is shallow: no deeper state of its electron was found by a search that began in PBEsol, and a hydrogen-like model with a calculated band mass of 0.2 free-electron masses binds it by roughly 0.032 eV.", "At a charge of +2, it has 4 O at 1.94 Å.", "No run was made at a negative charge, since the search stops where PBEsol shows no level of the defect's own for more electrons, so such a state isn't ruled out.", "O₂ is taken as no richer than at 1000 K and 1 bar, and all else is at 0 K. With the Fermi level less than 0.93 eV above the valence-band top its energy is below zero, so it would form until it had pushed the Fermi level back.", "The remaining notes are on the crystal's structure and ground state.", "The crystal lies 6 meV per atom above another structure of this formula, a measured one (COD 2300450) in space group P6_3mc too but with its atoms arranged differently."]}, "run_times": {"this_property": ["Our DFT code, r²SCAN single point (12 atoms, 98 k-points): 8 s on 4 vCPUs (AMD EPYC).", "Our DFT code, HSE06 single point (12 atoms, 162 k-points): 40 s on 16 vCPUs (AMD EPYC).", "Our DFT code, r²SCAN single point with band energies (12 atoms, 162 k-points, bands at 4 k-points): 9 s on 4 vCPUs (AMD EPYC).", "Our DFT code, r²SCAN DFPT Γ-point phonons, permittivity and Born charges with their ground state (12 atoms, 200 k-points, 675-point k-mesh for the density and further k-points of its own for the field's response): 90 s on 16 vCPUs (AMD EPYC).", "pydefect, finite-size charge corrections, 7 runs: 3 s each on 4 vCPUs (AMD EPYC), summing to 21 s.", "Our DFT code, r²SCAN single point, 4 runs (1 k-point): from 38 s (109 atoms) to 85 s (109 atoms, spin-polarised, charged cell) on 4 vCPUs (Intel Xeon), summing to 3.4 min.", "Its runs, timed or not, include those on the perfect crystal, and any on an element, but not those behind its hull of competing phases."]}}